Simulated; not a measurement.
{"formula": "KCuCrSe2S", "space_group": "P2_1/m", "property": "band gap", "method": {"name": "HSE06, without phonons or spin–orbit coupling", "program": "dft", "known_error": "In our tests HSE06 left no gap in two magnets that are measured to have one of about 1 eV or more."}, "notes": ["The calculation keeps the crystal's symmetry, so it could miss a gap that needs orbitals or charges to order, or atoms to pair.", "The remaining notes are on the crystal's structure and ground state.", "Without a U, r²SCAN can turn an insulating sulfide or selenide with moments into a metal, as r²SCAN did GaV₄S₈ in our tests, though most such metals had no gap in HSE06 either.", "r²SCAN can give a metal moments that are too large, or that the real one lacks, and can choose the wrong order."], "caution": "The crystal's structure or ground state is in some doubt; see the notes after the results.", "values": {"band_gap_eV": 0.0}, "structure": {"cell": {"a": 8.271, "b": 3.672, "c": 9.478, "beta": 113.53}, "sites": [["K", "2e", 0.2545, 0.25, 0.247], ["Cu", "2e", 0.4209, 0.25, 0.8974], ["Cr", "2e", 0.8302, 0.25, 0.3568], ["Se", "2e", 0.3812, 0.25, 0.6369], ["Se", "2e", 0.7396, 0.25, 0.057], ["S", "2e", 0.972, 0.25, 0.6304]], "relaxed_in": "r²SCAN", "starting_structure": "a calculated one from the Open Quantum Materials Database"}, "ground_state": {"method": "r²SCAN", "program": "dft", "energy_above_hull_meV_per_atom": 18, "band_gap_eV": 0.0, "magnetic_order": "ferromagnetic", "kind_of_order_is_decided_in_this_method": false}, "notes_on_the_results": {"notes": ["Neither spin has a gap at the Fermi level in HSE06.", "The remaining notes are on the crystal's structure and ground state.", "The magnetic order is undecided, since the lowest states are too close to rank with confidence."]}, "run_times": {"this_property": ["HSE06 single point with band energies (12 atoms, 70 k-points, bands at 10 k-points, spin-polarised): 5.2 min on 16 vCPUs (Intel Xeon).", "HSE06 single point with band energies (12 atoms, 70 k-points, bands at 10 k-points, spin-polarised): 96 s on 32 vCPUs (Intel Xeon).", "PBEsol+U single point, 6 runs (12 atoms, 12 k-points, spin-polarised): 5 to 9 s each on 4 vCPUs (Intel Xeon), summing to 43 s.", "PBEsol+U search for the lowest filling of the orbitals (12 atoms, 12 k-points, spin-polarised, light settings): 8 s on 4 vCPUs (Intel Xeon).", "Together these used 2.3 vCPU-hours."]}}